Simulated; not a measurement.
{"formula": "YAuAl2", "space_group": "Cmcm", "property": "electric field gradients and quadrupole couplings", "method": {"name": "r²SCAN", "program": "dft", "known_error": "These runs use's own PAW data, which differ from the ground state's."}, "notes": ["The gradients are for atoms at rest. Vzz is the tensor's principal value of largest size. A coupling is the size of eQVzz/h, for the isotope's tabulated quadrupole moment Q (Stone, IAEA, INDC(NDS)-0833, 2021).", "Spin–orbit coupling is left out, which can move the gradients at and beside Au. In our tests it moved some heavy elements' by next to nothing, and Bi's in Bi₂Se₃ by over half."], "caution": "Some of these results are doubtful; see the notes after them.", "structure": {"cell": {"a": 4.412, "b": 10.305, "c": 6.796}, "sites": [["Y", "4c", 0, 0.0777, 0.25], ["Au", "4c", 0, 0.7907, 0.25], ["Al", "8f", 0, 0.3707, 0.0529]], "relaxed_in": "r²SCAN", "starting_structure": "a calculated one from the Alexandria database"}, "values": {"sites": {"Y": {"Vzz_1e21_V_per_m2": 4.2, "asymmetry": 0.86}, "Au": {"Vzz_1e21_V_per_m2": 10.9, "asymmetry": 0.6, "Vzz_axis": "along c", "isotope": "197Au", "quadrupole_coupling_size_MHz": 144, "highest_NQR_line_MHz": 76.3}, "Al": {"Vzz_1e21_V_per_m2": 0.96, "asymmetry": 0.26, "isotope": "27Al", "quadrupole_coupling_size_MHz": 3.41, "highest_NQR_line_MHz": 1.01}}}, "ground_state": {"method": "r²SCAN", "program": "dft", "energy_above_hull_meV_per_atom": 16, "magnetic_order": "none"}, "notes_on_the_results": {"notes": ["By Löwdin's projections in the DFT code, Au's d orbitals hold 9.50 electrons, and dxy + dx²−y² − (dxz + dyz)/2 − dz² is +0.01, with z along the axis of Vzz. These counts move charge from anions to cations, so they compare only between sites with like neighbours, and to about 0.03 electron. A positive imbalance makes Vzz more positive, but uneven p orbitals, which aren't counted, often outweigh it.", "The gradient at Au is less sure than the known error says. Those of linear gold(I) were 11 to 38% too small, and those of square-planar gold(III) up to 1.9 mm/s off, most of all where the measured one is near zero.", "At Y and Al, a coarser mesh of k-points may change the gradient by up to a quarter, or by 0.04 × 10²¹ V/m² where it is small.", "Where the asymmetry is near 1, Vzz's sign and axis say little."]}, "run_times": {"this_property": ["r²SCAN single point with electric field gradients (8 atoms, 2,560 k-points): 62 s on 4 vCPUs (Intel Xeon).", "r²SCAN single point with electric field gradients on a coarser k-mesh as a check (8 atoms, 1,344 k-points): 28 s on 4 vCPUs (Intel Xeon).", "r²SCAN single point (8 atoms, 576 k-points): 20 s on 4 vCPUs (AMD EPYC).", "Together these used 7.3 vCPU-minutes."]}}